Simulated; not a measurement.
{"formula": "CaCuAuP", "space_group": "P4/nmm", "property": "relaxed structure and formation energy", "method": {"name": "r²SCAN", "program": "dft", "known_error": "On compounds other than oxides and halides in our tests, it missed measured formation enthalpies by 0.06 eV per atom and volumes by 1.6% on average. Its competing phases and elements may have used any of our builds. Put on one zero, their energies agreed within 0.13 meV per atom in nine of ten, but about one magnetic run in fifty ended in another state."}, "notes": ["A learned potential took the relaxation's first steps, and DFT finished it. No distortion of lower symmetry was looked for, except any that an order of spins or orbitals brings, so the crystal may be unstable against one.", "The values with spin–orbit coupling rest on a further run, with no atom moved. All the others leave it out.", "The hull is built from a list of measured and predicted phases of these elements, in the same method. Most of those were relaxed by a learned potential and then loosely by DFT, which in a few left the potential's cell as it was.", "In our tests the cohesive energies of 22 transition metals missed by 0.4 eV per atom on average, and a compound carries its elements' errors in proportion.", "The states at the Fermi level are averaged over about 0.1 eV.", "Our list of phases has no other structure of this formula, so none was compared."], "values": {"formation_energy_eV_per_atom": -0.697, "energy_above_hull_meV_per_atom": 71, "cohesive_energy_eV_per_atom": 3.89, "band_gap_eV": 0.0, "states_at_fermi_level_per_eV_per_atom": 0.35, "unenhanced_sommerfeld_coefficient_mJ_per_K2_per_mol_of_atoms": 0.82, "density_g_per_cm3": 7.34, "volume_Å3_per_atom": 18.74, "magnetic_order": "none", "formation_energy_with_spin_orbit_eV_per_atom": -0.696, "band_gap_with_spin_orbit_eV": 0.0, "states_at_fermi_level_with_spin_orbit_per_eV_per_atom": 0.36, "dimensions_of_bonding": 3, "is_polar": false, "nearest_neighbours_Å": {"Cu–P": 2.37, "Au–Au": 2.72, "Ca–P": 2.94}, "neighbours": {"Ca": "4 P at 2.94 Å, 4 Cu at 3.17 Å and 4 Au at 3.20 Å", "Cu": "4 P at 2.37 Å and 4 Cu at 2.72 Å [CuP₄ tetrahedron]", "Au": "4 Au at 2.72 Å and 4 Ca at 3.20 Å", "P": "4 Cu at 2.37 Å and 4 Ca at 2.94 Å"}, "shortest_distances_of_other_pairs_Å": {"Ca–Ca": 3.84}, "lowest_mixture_of_other_formulas": [{"formula": "CaAuP", "space_group": "P6_3/mmc", "share_of_atoms": 0.375, "formation_energy_eV_per_atom": -1.014, "structure_is_from": "the Materials Project"}, {"formula": "CaCuP", "space_group": "P6_3/mmc", "share_of_atoms": 0.375, "formation_energy_eV_per_atom": -0.997, "structure_is_from": "the Materials Project"}, {"formula": "CuAu", "space_group": "P4/mmm", "share_of_atoms": 0.25, "formation_energy_eV_per_atom": -0.055, "structure_is_from": "the Materials Project"}], "energy_above_that_mixture_meV_per_atom": 71}, "structure": {"origin_choice": 2, "cell": {"a": 3.841, "c": 10.163}, "sites": [["Ca", "2c", 0.25, 0.25, 0.2482], ["Cu", "2a", 0.75, 0.25, 0], ["Au", "2b", 0.75, 0.25, 0.5], ["P", "2c", 0.25, 0.25, 0.8631]], "relaxed_in": "r²SCAN", "before_relaxation": {"source": "a calculated one from the Alexandria database", "space_group": "P4/nmm", "origin_choice": 2, "cell": {"a": 3.895, "c": 10.109}, "sites": [["Ca", "2c", 0.25, 0.25, 0.2473], ["Cu", "2a", 0.75, 0.25, 0], ["Au", "2b", 0.75, 0.25, 0.5], ["P", "2c", 0.25, 0.25, 0.8627]]}}, "notes_on_the_results": {"notes": ["Through its 4 P, Ca shares edges with 4 Ca and 4 Cu, and corners with 4 Ca (Ca–P–Ca 135°) and 8 Cu. Through its 4 P, Cu shares edges with 4 Ca and 4 Cu, and corners with 8 Ca and 4 Cu (Cu–P–Cu 108°). That count leaves out Au.", "The formation energy is relative to fcc Ca, fcc Cu, fcc Au and black P (measured enthalpies usually start from red P or else from white P, which lies higher).", "No lower state came from starting with parallel or opposed spins."]}, "run_times": {"relaxation_and_ground_state": ["The learned potential PET-MAD, first guess at the structure, which DFT may not use (8 atoms): 13 s on 4 vCPUs (AMD EPYC).", "r²SCAN single point, 9 runs: from 12 s (8 atoms, 72 k-points, spin-polarised) to 44 s (16 atoms, 128 k-points, spin-polarised, light settings) on 4 vCPUs (AMD EPYC), summing to 3.3 min.", "r²SCAN single point, 2 runs (16 atoms, 128 k-points, spin-polarised, light settings): 16 to 18 s each on 16 vCPUs (AMD EPYC).", "r²SCAN relaxation (8 atoms, 256 k-points, 5 steps): 16 s on 4 vCPUs (AMD EPYC).", "r²SCAN single point with band energies (8 atoms, 294 k-points, bands at 156 k-points): 15 s on 4 vCPUs (AMD EPYC).", "r²SCAN single point with density of states (8 atoms, 128 k-points, 1,024-point k-mesh for the density of states): 17 s on 4 vCPUs (AMD EPYC).", "r²SCAN+SOC single point with density of states (8 atoms, 128 k-points, 1,024-point k-mesh for the density of states): 17 s on 16 vCPUs (AMD EPYC).", "Together these used 31 vCPU-minutes."]}}